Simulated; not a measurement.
{"formula": "Zr11Pt4Zn9", "space_group": "Cmmm", "property": "electric field gradients and quadrupole couplings", "method": {"name": "r²SCAN", "program": "dft", "known_error": "These runs use the DFT code's usual PAW data, as the ground state did."}, "notes": ["The gradients are for atoms at rest. Vzz is the tensor's principal value of largest size. A coupling is the size of eQVzz/h, for the isotope's tabulated quadrupole moment Q (Stone, IAEA, INDC(NDS)-0833, 2021). A site's number counts its element's sites in the structure's order.", "Spin–orbit coupling is left out, which can move the gradients at and beside Pt. In our tests it moved some heavy elements' by next to nothing, and Bi's in Bi₂Se₃ by over half.", "We haven't compared a gradient at Pt with measurement, so the known error doesn't cover it.", "The gradients are those of the magnetic state, whose order, uneven filling of the orbitals or slight distortion can give a site a gradient or an asymmetry that the structure's symmetry forbids. Where it makes a site's atoms differ, the largest is given. An NQR line leaves out the hyperfine field of that order, which would split it."], "caution": "Some of these results are doubtful; see the notes after them.", "values": {"sites": {"Zr1": {"Vzz_1e21_V_per_m2": -6.17, "asymmetry": 0.47, "isotope": "91Zr", "quadrupole_coupling_size_MHz": 26.3, "highest_NQR_line_MHz": 7.58}, "Zr2": {"Vzz_1e21_V_per_m2": 7.38, "asymmetry": 0.39, "isotope": "91Zr", "quadrupole_coupling_size_MHz": 31.4, "highest_NQR_line_MHz": 9.16}, "Zr3": {"Vzz_1e21_V_per_m2": 1.05, "asymmetry": 0.68, "isotope": "91Zr", "quadrupole_coupling_size_MHz": 4.45, "highest_NQR_line_MHz": 1.24}, "Zr4": {"Vzz_1e21_V_per_m2": 8.09, "asymmetry": 0.0, "isotope": "91Zr", "quadrupole_coupling_size_MHz": 34.4, "highest_NQR_line_MHz": 10.3}, "Zr5": {"Vzz_1e21_V_per_m2": -4.18, "asymmetry": 0.96, "isotope": "91Zr", "quadrupole_coupling_size_MHz": 17.8, "highest_NQR_line_MHz": 4.73}, "Pt": {"Vzz_1e21_V_per_m2": 32.5, "asymmetry": 0.53, "Vzz_axis": "along c"}, "Zn1": {"Vzz_1e21_V_per_m2": 6.79, "asymmetry": 0.06, "isotope": "67Zn", "quadrupole_coupling_size_MHz": 20.0, "highest_NQR_line_MHz": 6.01}, "Zn2": {"Vzz_1e21_V_per_m2": 1.81, "asymmetry": 0.66, "isotope": "67Zn", "quadrupole_coupling_size_MHz": 5.33, "highest_NQR_line_MHz": 1.49}, "Zn3": {"Vzz_1e21_V_per_m2": -1.55, "asymmetry": 0.93, "isotope": "67Zn", "quadrupole_coupling_size_MHz": 4.57, "highest_NQR_line_MHz": 1.22}}}, "structure": {"cell": {"a": 13.168, "b": 20.127, "c": 3.372}, "sites": [["Zr", "2a", 0, 0, 0], ["Zr", "4g", 0.2843, 0, 0], ["Zr", "4i", 0, 0.1675, 0], ["Zr", "4i", 0, 0.3625, 0], ["Zr", "8p", 0.2315, 0.1738, 0], ["Pt", "8q", 0.1555, 0.4001, 0.5], ["Zn", "2c", 0.5, 0, 0.5], ["Zn", "8q", 0.1056, 0.2635, 0.5], ["Zn", "8q", 0.1334, 0.0737, 0.5]], "relaxed_in": "r²SCAN", "starting_structure": "a calculated one from the Alexandria database"}, "ground_state": {"method": "r²SCAN", "program": "dft", "energy_above_hull_meV_per_atom": 56, "magnetic_order": "ferromagnetic", "kind_of_order_is_decided_in_this_method": false}, "notes_on_the_results": {"notes": ["By Löwdin's projections in the DFT code, Pt's d orbitals hold 8.90 electrons, and dxy + dx²−y² − (dxz + dyz)/2 − dz² is 0.00, with z along the axis of Vzz. These counts move charge from anions to cations, so they compare only between sites with like neighbours, and to about 0.03 electron. A positive imbalance makes Vzz more positive, but uneven p orbitals, which aren't counted, often outweigh it.", "The gradient at Pt is what is left of large parts that cancel.", "At Zr1, Zr2, Zr3, Zr4, Zr5, Zn1, Zn2 and Zn3, a coarser mesh of k-points may change the gradient by up to a quarter, or by 0.04 × 10²¹ V/m² where it is small.", "Where the asymmetry is near 1, Vzz's sign and axis say little.", "The remaining notes are on the crystal's structure and ground state.", "The magnetic order is undecided, since the lowest states are too close to rank with confidence. DFT often gives a metal weak moments that the real one lacks, so this one's may not be real."]}, "run_times": {"this_property": ["r²SCAN single point with electric field gradients (24 atoms, 480 k-points, spin-polarised): 6.8 min on 16 vCPUs (Intel Xeon).", "r²SCAN single point with electric field gradients on a coarser k-mesh as a check (24 atoms, 216 k-points, spin-polarised): 2.8 min on 16 vCPUs (Intel Xeon).", "r²SCAN single point (24 atoms, 192 k-points, spin-polarised): 2.0 min on 16 vCPUs (Intel Xeon).", "Together these used 3.1 vCPU-hours."]}}